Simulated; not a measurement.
{"material": "amorphous In₄₃Zn₂₈Ga₂₀Hf₉ oxide", "family": "amorphous oxide semiconductors", "design": {"base": "In", "second": "Hf", "second_percent": 9, "third": "Zn", "third_percent": 28, "fourth": "Ga", "fourth_percent": 20}, "nominal_atomic_percent": {"Ga": 8.32, "Hf": 3.74, "In": 17.88, "O": 58.42, "Zn": 11.64}, "method": "One cell of this glass, which learned potentials quenched from the melt and DFT then relaxed. One cell's values scatter about the glass's. Springs kept the hot anions from pairing. So fast a quench leaves more disorder than a real glass has, and the composition may really crystallise or unmix. VASP then calculated the cells in r²SCAN+rVV10 at one k-point, without spin. A cell counts as relaxed if no force is over 0.15 eV/Å. A learned potential proposes how the ions follow a strain or a field, and directions in which it slides are pinned. That can leave one cell's modulus a fifth too high. The moduli are Voigt's averages, an upper bound. Neighbours are counted within 1.32 times the cation's usual distance to its three nearest anions, and their means are over the cations. The mean bond length averages each kind of bond's median. The formation energy is from the elements' crystals and molecules, whose runs had their own cutoff and k-meshes, with no correction. The electrons' responses are plain r²SCAN's. ε∞ is from our DFT code, by perturbation theory on a 3×3×3 mesh, with the cells as VASP had relaxed them. The ions' part of κ is VASP's, with Born charges from a finite field at one k-point. The spectrum is VASP's, of independent electrons on a 3×3×3 mesh, with the empty bands raised by HSE06's shift. Tauc's line is fitted where α is 30,000 to 200,000 per cm, and no gap is given where it ends well below the cells' lowest transitions. The index is at 633 nm, from our DFT code's ε∞, with that spectrum's dispersion.", "check_against_measurements": {"summary": "Against measurements on dense films and bulk glasses of oxides and oxynitrides, this method's mean error, and its root-mean-square error in a change, were: density 1% low and 5% (45 cases); Young's modulus 18% low and 21% (29 cases); index 1% high and 3% (34 cases); dielectric constant κ 3% low and 37% (76 cases); Tauc gap 13% low and 23% (31 cases, and 1 with no value). Over amorphous materials of all sorts, they were 1% high and 2% for 50 bond lengths, and 1% high and 13% for 53 coordination numbers. No formation energy or thermal conductivity was compared. Those cases had ε∞ from VASP's finite field at one k-point, so the index and κ with our DFT code's ε∞ haven't been compared with measurements.", "properties": {"density": {"bar": "met", "least_change_taken_as_resolved": "12%"}, "Young's modulus": {"bar": "missed, with an error in a change of 21% (23% among films), against a bar of 11% and 64% for predicting no change", "least_change_taken_as_resolved": "26%"}, "refractive index": {"bar": "missed, with an error in a change of 4.1% among films, against a bar of 3.5% and 19% for predicting no change", "least_change_taken_as_resolved": "7%"}, "dielectric constant κ": {"bar": "missed, with an error in a change of 37% (45% among films), against a bar of 15% and 90% for predicting no change", "least_change_taken_as_resolved": "57%"}, "mean bond length": {"bar": "missed, with an error in a change of 2.7% among films, against a bar of 2% and 22% for predicting no change", "least_change_taken_as_resolved": "4%"}, "mean coordination number": {"bar": "missed, with an error in a change of 13% (15% among films), against a bar of 10% and 69% for predicting no change", "least_change_taken_as_resolved": "17%"}}}, "atoms_in_the_cell": {"Ga": 8, "Hf": 4, "In": 18, "O": 58, "Zn": 11}, "density_g_per_cm3": 6.653, "youngs_modulus_gpa": 109.86, "mean_coordination": 5.171, "mean_bond_length_angstrom": 2.078, "formation_energy_ev_per_atom": -2.01, "static_dielectric_constant": 15.729, "refractive_index": 2.103, "bulk_modulus_gpa": 118.916, "shear_modulus_gpa": 40.809, "electronic_dielectric_constant": 4.227, "hse06_gap_between_levels_at_gamma_ev": 2.496, "failures": [], "structure_from_the_learned_potential": {"cubic_cell_side_angstrom": 10.772, "positions_angstrom": {"Ga": [[5.17, 7.441, 2.411], [4.909, 4.096, 2.305], [5.86, 0.612, 9.428], [10.571, 1.559, 6.751], [9.06, 6.86, 9.205], [10.384, 3.94, 1.226], [0.57, 6.836, 7.52], [3.613, 6.474, 8.872]], "Hf": [[2.101, 4.055, 6.806], [2.542, 7.072, 4.931], [5.767, 4.135, 8.461], [7.664, 7.81, 4.869]], "In": [[1.971, 3.783, 3.394], [3.69, 9.101, 10.509], [3.069, 9.583, 7.281], [0.186, 9.581, 5.269], [9.405, 2.373, 3.646], [9.296, 0.81, 9.973], [2.344, 1.008, 4.71], [9.42, 7.942, 1.51], [10.314, 6.098, 4.289], [1.914, 6.329, 1.298], [4.065, 1.039, 1.626], [7.887, 10.685, 6.671], [7.462, 2.931, 0.715], [6.676, 6.181, 0.107], [6.887, 10.503, 1.864], [5.248, 4.822, 5.594], [8.958, 4.632, 6.619], [2.808, 3.715, 10.527]], "O": [[4.301, 4.923, 9.772], [2.092, 9.922, 9.22], [0.319, 2.547, 2.355], [1.448, 8.24, 6.544], [1.992, 2.967, 8.63], [0.609, 5.249, 2.67], [1.514, 2.894, 5.246], [7.774, 1.522, 2.682], [5.494, 7.872, 0.561], [1.17, 0.321, 6.453], [9.69, 2.87, 10.506], [10.669, 10.616, 0.322], [9.032, 6.692, 5.948], [0.872, 7.872, 3.996], [3.245, 2.159, 3.214], [8.808, 6.454, 0.216], [8.767, 7.067, 3.214], [0.914, 5.727, 5.881], [10.639, 3.341, 7.226], [3.207, 5.131, 4.923], [3.189, 4.578, 1.782], [2.097, 5.794, 8.034], [5.833, 3.663, 3.863], [6.486, 6.201, 4.704], [0.639, 8.046, 1.141], [1.012, 10.632, 3.553], [2.509, 1.757, 0.315], [9.456, 1.278, 5.341], [6.319, 8.592, 3.301], [7.401, 1.036, 10.735], [4.995, 5.954, 7.488], [4.111, 3.439, 6.885], [6.988, 4.224, 6.879], [6.438, 1.1, 5.837], [3.917, 8.251, 5.553], [8.953, 9.39, 5.293], [3.852, 0.127, 5.749], [5.931, 2.242, 8.667], [5.21, 10.559, 0.221], [2.79, 10.08, 1.431], [9.108, 4.277, 4.547], [4.18, 0.416, 8.41], [7.245, 7.247, 8.963], [8.108, 9.296, 0.758], [4.27, 8.254, 8.551], [9.936, 5.523, 8.297], [6.992, 10.17, 8.607], [5.935, 5.687, 2.048], [2.787, 7.192, 10.437], [0.913, 4.693, 0.072], [10.451, 7.989, 8.786], [9.459, 0.664, 7.95], [3.344, 7.321, 2.885], [6.525, 8.913, 6.14], [7.06, 4.399, 9.981], [8.652, 4.101, 1.972], [5.344, 0.28, 3.16], [5.345, 2.781, 1.118]], "Zn": [[6.307, 1.774, 4.074], [7.528, 5.039, 3.42], [5.862, 7.733, 7.481], [6.954, 8.905, 10.022], [5.162, 9.724, 4.792], [2.491, 1.078, 9.198], [0.621, 9.079, 10.105], [4.864, 1.524, 6.893], [10.765, 3.856, 9.16], [1.704, 9.033, 2.567], [1.062, 0.83, 1.488]]}}, "structure_relaxed_by_dft": {"cubic_cell_side_angstrom": 10.756, "positions_angstrom": {"Ga": [[5.164, 7.426, 2.411], [4.894, 4.082, 2.307], [5.853, 0.609, 9.41], [10.564, 1.556, 6.741], [9.045, 6.848, 9.194], [10.365, 3.939, 1.223], [0.565, 6.827, 7.51], [3.619, 6.47, 8.854]], "Hf": [[2.091, 4.046, 6.799], [2.539, 7.058, 4.928], [5.765, 4.139, 8.456], [7.654, 7.8, 4.857]], "In": [[1.957, 3.782, 3.389], [3.69, 9.087, 10.495], [3.064, 9.58, 7.274], [0.189, 9.568, 5.265], [9.383, 2.369, 3.64], [9.281, 0.792, 9.962], [2.359, 1.015, 4.705], [9.411, 7.944, 1.507], [10.294, 6.091, 4.278], [1.905, 6.321, 1.291], [4.049, 1.038, 1.622], [7.873, 10.675, 6.655], [7.449, 2.917, 0.708], [6.668, 6.171, 0.112], [6.864, 10.471, 1.86], [5.244, 4.812, 5.586], [8.945, 4.621, 6.609], [2.804, 3.713, 10.508]], "O": [[4.307, 4.921, 9.772], [2.09, 9.902, 9.204], [0.323, 2.545, 2.357], [1.454, 8.226, 6.532], [1.986, 2.958, 8.617], [0.595, 5.245, 2.654], [1.506, 2.883, 5.237], [7.762, 1.498, 2.674], [5.478, 7.862, 0.56], [1.188, 0.313, 6.446], [9.668, 2.857, 10.491], [10.645, 10.588, 0.338], [9.012, 6.683, 5.949], [0.865, 7.862, 3.997], [3.258, 2.175, 3.212], [8.803, 6.438, 0.229], [8.749, 7.06, 3.206], [0.912, 5.712, 5.86], [10.632, 3.342, 7.211], [3.201, 5.115, 4.917], [3.176, 4.58, 1.777], [2.104, 5.782, 8.004], [5.834, 3.655, 3.859], [6.459, 6.202, 4.691], [0.648, 8.032, 1.148], [1.017, 10.631, 3.549], [2.499, 1.761, 0.322], [9.452, 1.254, 5.325], [6.326, 8.591, 3.281], [7.387, 1.026, 10.708], [4.988, 5.951, 7.477], [4.1, 3.438, 6.88], [6.975, 4.23, 6.864], [6.458, 1.155, 5.848], [3.913, 8.24, 5.562], [8.943, 9.371, 5.286], [3.863, 0.13, 5.739], [5.929, 2.245, 8.654], [5.201, 10.543, 0.23], [2.787, 10.062, 1.427], [9.101, 4.269, 4.543], [4.167, 0.421, 8.405], [7.222, 7.218, 8.947], [8.093, 9.279, 0.747], [4.274, 8.257, 8.541], [9.933, 5.512, 8.284], [6.982, 10.149, 8.575], [5.926, 5.675, 2.044], [2.776, 7.184, 10.415], [0.91, 4.694, 0.059], [10.433, 7.992, 8.774], [9.449, 0.656, 7.94], [3.326, 7.31, 2.892], [6.514, 8.919, 6.114], [7.063, 4.39, 9.969], [8.627, 4.089, 1.974], [5.318, 0.278, 3.158], [5.329, 2.772, 1.103]], "Zn": [[6.286, 1.76, 4.068], [7.51, 5.029, 3.41], [5.851, 7.734, 7.454], [6.94, 8.885, 9.995], [5.139, 9.702, 4.759], [2.468, 1.073, 9.194], [0.638, 9.054, 10.106], [4.863, 1.532, 6.887], [10.739, 3.841, 9.15], [1.715, 9.013, 2.578], [1.054, 0.814, 1.507]]}}, "run_times": ["r²SCAN response to a field in our DFT code, 4 runs (98 to 101 atoms): 31 to 38 s each on one H100."]}